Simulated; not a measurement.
{"formula": "KZnNpO5", "space_group": "C2/c", "property": "refractive index and optical absorption", "method": {"name": "r²SCAN by independent particles, moved to HSE06's gap, without excitons, local fields, phonons or spin–orbit coupling", "program": "dft", "known_error": "In our tests on 54 crystals with direct gaps over 1.2 eV, it missed the refractive index measured below the gap by 3% on average, while Abbe numbers were about a quarter too high, and absorption near the edge was often only half the measured."}, "notes": ["The onsets share the error of HSE06's gap. In our three tests on gaps that end in an empty f level, HSE06 without spin–orbit coupling lay 0 to 1.1 eV above the measured optical gap.", "Coordinates of k are in the reciprocal axes of the conventional cell.", "The remaining notes are on the crystal's structure and ground state.", "Where empty 5f levels set the gap, that in r²SCAN can be far narrower than a hybrid functional's, and we haven't tested it against measurement.", "With spin–orbit coupling a gap in r²SCAN is usually too narrow, so it needn't be nearer the real one than the gap without."], "caution": "Some of these results are doubtful; see the notes after them.", "structure": {"cell": {"a": 7.331, "b": 9.587, "c": 8.046, "beta": 116.42}, "sites": [["K", "4e", 0, 0.3315, 0.25], ["Zn", "4e", 0, 0.6929, 0.25], ["Np", "4a", 0, 0, 0], ["O", "4e", 0, 0.0614, 0.25], ["O", "8f", 0.0861, 0.1902, 0.5995], ["O", "8f", 0.2165, 0.4368, 0.9017]], "relaxed_in": "r²SCAN", "starting_structure": "a calculated one from the Alexandria database"}, "values": {"refractive_index_at_long_wavelengths": 2.05, "electronic_permittivity": 4.21, "refractive_index_at_589_nm": 2.14, "refractive_index_at_589_nm_by_polarisation": {"at 7° from a": 2.13, "along b": 2.14, "nearly perpendicular to the ab plane": 2.16}, "birefringence_at_long_wavelengths": 0.034, "birefringence_at_589_nm": 0.035, "abbe_number": 14, "onset_of_direct_absorption_at_1_per_μm_eV": 3.55, "onset_above_band_gap_eV": 0.67, "onset_of_direct_absorption_at_10_per_μm_eV": 3.77, "direct_absorption_at_589_nm_per_μm": 0, "efficiency_of_an_ideal_solar_cell_0.5_μm_thick_by_direct_absorption_percent": 1.8}, "ground_state": {"method": "r²SCAN", "program": "dft", "energy_above_hull_meV_per_atom": 101, "magnetic_order": "none"}, "notes_on_the_results": {"notes": ["Every transition is moved up by 1.74 eV, which makes the least direct gap 2.88 eV, as in HSE06. That is also its band gap.", "The transition across r²SCAN's least direct gap, at the zone-boundary point k = (0, 1, 0), is forbidden or nearly so: its Kane energy 2|p|²/m is under 0.01 eV. No transition at that point up to 3.0 eV higher has a mean Kane energy of 1 eV.", "Direct absorption that is under 1 per μm, but can still matter in a thick piece, begins at the least direct gap of 2.88 eV.", "Some polarisation reaches 1 per μm at 3.28 eV, but from 3.33 to 3.50 eV none does, and only at 3.66 eV do they all. The first polarisation lies along c and the last nearly perpendicular to the bc plane, 79° apart. In between, the strongest absorption falls back to 0.64 per μm, at 3.42 eV.", "Up to 10 eV, the mean ε₂, smoothed by 0.1 eV, has peaks of 4.8 at 4.1 eV and 5.4 at 7.1 eV.", "Sunlight (AM1.5G) offers 2.6 mA/cm² above the band gap of 2.88 eV, of which a film 500 nm thick on a mirror, with no reflection at its front, absorbs 0.8. With only the radiative loss of a perfect absorber with that gap, a film's efficiency would be 1.8%. That is as uncertain as the absorption near the edge.", "The shift exceeds the gap that it corrects, so the strength of the absorption near the edge is uncertain. With an empty 5f shell, the real absorption can begin far under HSE06's gap. UO₃'s begins about 1 eV under it (Wei et al., Chem. Sci. 16, 6744, 2025), and uranyl salts absorb from 2.5 eV (Skrodzki et al., Sci. Rep. 8, 11629, 2018), though our HSE06 gives UO₂F₂ a gap of 5.0 eV. If p, d or f levels of Np form a band edge, spin–orbit coupling mixes them, which can brighten a weak or forbidden transition, though not one that parity forbids, and can shrink the spread between polarisations. r²SCAN misplaces the f levels of Np, so the transitions from or to them are unreliable.", "Spin–orbit coupling, which is left out, narrows the least direct gap by 0.56 eV, and may move the onsets by as much. The Abbe number would be lower, with the edge so near to blue light. A solar cell's efficiency could be far from this one.", "A weaker band lies below the main absorption, and the onset at 1 per μm may be either's."]}, "run_times": {"this_property": ["HSE06 single point with band energies (16 atoms, 63 k-points, bands at 5 k-points): 5.0 min on 16 vCPUs (Intel Xeon).", "r²SCAN single point with independent-particle optics, 2 runs (16 atoms, 84 k-points): 73 s (1 k-point for the optics, 46 empty bands) and 11 min (77 empty bands, k·p interpolation between the k-points) on 4 vCPUs (Intel Xeon).", "Together these used 2.2 vCPU-hours."]}}